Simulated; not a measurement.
{"formula": "BaMg2F6", "space_group": "P4/mmm", "property": "surface energy and band edges", "of": {"face": "(1 0 1)", "termination": "half a plane of F, with F at 0.81 Å and MgF at 0.98 Å beneath it as cut"}, "method": {"name": "r²SCAN on a slab, with HSE06 for the band edges that are marked so", "program": "dft", "known_error": "In our tests on ten faces, ionisation energies were on average 0.4 eV off in HSE06 and 0.8 in r²SCAN, and up to 1.1 and 1.7 too low (MgO), and seven faces' affinities 0.3 and 0.4 eV off on average, and up to 0.9 and 1.2; the surface energy is untested."}, "notes": ["The band edges are the crystal's own, and leave out the face's states in the gap.", "The cut leaves half of one plane on each side, and a face that ends in a whole plane can have very different values.", "The cut breaks 11.0 Ba–F (2.74 to 2.79 Å) and 8.2 Mg–F (2.02 to 2.30 Å) bonds per nm², for the two new faces together.", "The slab is bare and stoichiometric. A learned potential (PET-OMat) chose its cut and starting positions, from which r²SCAN relaxed it, with its middle held. A reconstruction may have been missed.", "The remaining notes are on the crystal's structure and ground state.", "The gap of a halide in r²SCAN is typically 25 to 35% too narrow, by our tests."], "caution": "Some of these results are doubtful; see the notes after them.", "values": {"surface_energy_J_per_m2": 0.52, "ionisation_energy_eV": 8.58, "electron_affinity_eV": 0.52, "ionisation_energy_hse06_eV": 9.69, "electron_affinity_hse06_eV": 0.3, "gap_at_face_eV": 7.43, "empty_surface_states_below_conduction_bottom_eV": 0.63, "tensile_surface_stress_averaged_over_directions_N_per_m": 0.2, "outer_atoms_move_out_from_slab_middle_A": {"F": -0.15}}, "structure": {"cell": {"a": 3.951, "c": 8.314}, "sites": [["Ba", "1a", 0, 0, 0], ["Mg", "2h", 0.5, 0.5, 0.2761], ["F", "1c", 0.5, 0.5, 0], ["F", "1d", 0.5, 0.5, 0.5], ["F", "4i", 0, 0.5, 0.2277]], "relaxed_in": "r²SCAN", "starting_structure": "a calculated one, made by putting other elements into a structure from the Materials Project or the Crystallography Open Database and relaxing it with the learned potential PET-OMat", "slab": {"atoms": 90, "thickness_A": 17.8, "surface_cell": {"a": 7.9, "b": 9.21, "gamma": 90.0}}}, "ground_state": {"method": "r²SCAN", "program": "dft", "energy_above_hull_meV_per_atom": 44, "magnetic_order": "none"}, "notes_on_the_results": {"notes": ["The lowest of the face's empty states lies only 1.15 eV under the vacuum level, and so may reach well outside the face.", "The gap is wider than any in our tests, so the band edges may be off by more than in those.", "The surface stress isn't converged with thickness: a thinner slab gives -0.1 N/m."]}, "run_times": {"this_property": ["The learned potential PET-OMat, first guess at the structure, which DFT may not use (9 atoms): 10 s on 4 vCPUs (AMD EPYC).", "The learned potential PET-OMat, screening and relaxations of candidate slabs, 3 runs (at most 128 atoms): from 74 s (1 face) to 6.6 min (12 faces) on 16 vCPUs (AMD EPYC), summing to 10 min.", "r²SCAN relaxation in a fixed cell, 3 runs (cell with vacuum): from 48 s (54 atoms, 5 k-points, 4 steps) to 4.2 min (54 atoms, 6 k-points, 5 steps) on 4 vCPUs, summing to 5.9 min.", "r²SCAN single point, 6 runs: from 7 s (18 atoms, 63 k-points) to 89 s (54 atoms, 12 k-points, cell with vacuum) on 4 vCPUs, summing to 3.6 min.", "r²SCAN relaxation in a fixed cell, 5 runs (cell with vacuum): from 17 s (27 atoms, 10 k-points, 5 steps) to 49 s (90 atoms, 6 k-points, 6 steps) on 16 vCPUs, summing to 2.4 min.", "r²SCAN single point, 7 runs (cell with vacuum): from 8 s (54 atoms, 4 k-points) to 74 s (90 atoms, 12 k-points) on 16 vCPUs, summing to 4.0 min.", "r²SCAN single point, 4 runs: from 9 s (9 atoms, 126 k-points) to 31 s (54 atoms, 4 k-points, cell with vacuum) on 4 vCPUs, summing to 95 s.", "r²SCAN single point with band energies, 4 runs (cell with vacuum): from 22 s (45 atoms, 18 k-points, bands at 26 k-points) to 3.5 min (90 atoms, 12 k-points, bands at 21 k-points) on 16 vCPUs, summing to 7.2 min.", "r²SCAN single point with band energies, 2 runs (9 atoms, bands at 1 k-point): 6 s (75 k-points) and 6 s (64 k-points) on 4 vCPUs (Intel Xeon).", "HSE06 single point with band energies (9 atoms, 75 k-points, bands at 2 k-points): 5 s on 16 vCPUs (AMD EPYC).", "HSE06 single point, 4 runs (cell with vacuum): from 39 s (27 atoms, 8 k-points) to 2.2 min (45 atoms, 6 k-points) on 16 vCPUs (Intel Xeon), summing to 6.2 min.", "Together these used 8.8 vCPU-hours.", "These runs were for 4 cuts of its faces together."]}}